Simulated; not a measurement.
{"formula": "Sr3Pd2Bi3", "space_group": "Cmcm", "property": "relaxed structure and formation energy", "method": {"name": "r²SCAN+rVV10", "program": "our DFT code"}, "notes": ["A learned potential took the relaxation's first steps, and DFT finished it. No distortion of lower symmetry was looked for, except any that an order of spins or orbitals brings, so the crystal may be unstable against one.", "The values with spin–orbit coupling rest on a further run, with no atom moved. All the others leave it out. In our tests on six compounds, our DFT code and VASP differed by 0.01 eV per atom on average in the coupling's effect on the formation energy.", "The hull is built from a list of measured and predicted phases of these elements, in the same method. Most of those were relaxed by a learned potential and then loosely by DFT, which in a few left the potential's cell as it was.", "In our tests the cohesive energies of 22 transition metals missed by 0.4 eV per atom on average, and a compound carries its elements' errors in proportion.", "Without spin–orbit coupling, which lowers free atoms of Tl, Pb, Bi and Po, the cohesive energy is too high.", "The states at the Fermi level are averaged over about 0.1 eV.", "A label such as Sr1 counts that element's sites, in the structure's order.", "The formation energy is relative to fcc Sr (ferromagnetic in r²SCAN+rVV10, unlike the real metal; the moments lower that metal by about 8 meV per Sr atom), fcc Pd (ferromagnetic in r²SCAN+rVV10, unlike the real metal; the moments lower that metal by about 10 meV per Pd atom) and rhombohedral Bi.", "Our list of phases has no other structure of this formula, so none was compared."], "structure": {"cell": {"a": 4.805, "b": 11.705, "c": 16.222}, "sites": [["Sr", "4c", 0, 0.1344, 0.25], ["Sr", "8f", 0, 0.4134, 0.1094], ["Pd", "8f", 0, 0.2984, 0.6021], ["Bi", "4c", 0, 0.8356, 0.25], ["Bi", "8f", 0, 0.1283, 0.0346]], "relaxed_in": "r²SCAN+rVV10", "before_relaxation": {"source": "a calculated one from the Alexandria database", "space_group": "Cmcm", "cell": {"a": 4.851, "b": 11.857, "c": 16.496}, "sites": [["Sr", "4c", 0, 0.1357, 0.25], ["Sr", "8f", 0, 0.4145, 0.1095], ["Pd", "8f", 0, 0.2979, 0.6042], ["Bi", "4c", 0, 0.8371, 0.25], ["Bi", "8f", 0, 0.1304, 0.0342]]}}, "values": {"formation_energy_eV_per_atom": -0.873, "energy_above_hull_meV_per_atom": 7, "cohesive_energy_eV_per_atom": 3.67, "band_gap_eV": 0.0, "states_at_fermi_level_per_eV_per_atom": 0.32, "unenhanced_sommerfeld_coefficient_mJ_per_K2_per_mol_of_atoms": 0.76, "density_g_per_cm3": 8.03, "volume_Å3_per_atom": 28.51, "magnetic_order": "none", "formation_energy_with_spin_orbit_eV_per_atom": -0.856, "band_gap_with_spin_orbit_eV": 0.0, "states_at_fermi_level_with_spin_orbit_per_eV_per_atom": 0.3, "dimensions_of_bonding": 3, "is_polar": false, "nearest_neighbours_Å": {"Pd–Bi": 2.78, "Sr–Bi": 3.36, "Sr–Pd": 3.38}, "neighbours": {"Sr1": "5 Bi (2 at 3.36 and 3 at 3.50 Å), 4 Pd at 3.49 Å and 6 Sr (2 at 3.98 and 4 at 4.20 Å)", "Sr2": "4 Pd (1 at 3.38, 2 at 3.45 and 1 at 3.69 Å), 7 Bi at 3.39 to 3.68 Å and 4 Sr (1 at 3.98, 1 at 4.09 and 2 at 4.20 Å)", "Pd": "4 Bi (2 at 2.78, 1 at 2.87 and 1 at 2.98 Å) and 6 Sr at 3.38 to 3.69 Å", "Bi1": "2 Pd at 2.87 Å (114° apart) and 7 Sr (2 at 3.36, 4 at 3.44 and 1 at 3.50 Å)", "Bi2": "3 Pd (2 at 2.78 and 1 at 2.98 Å), 1 Bi at 3.21 Å and 6 Sr at 3.39 to 3.68 Å"}, "lowest_mixture_of_other_formulas": [{"formula": "SrPdBi", "space_group": "Pnma", "share_of_atoms": 0.696, "formation_energy_eV_per_atom": -0.833, "structure_is_by_analogy": true}, {"formula": "Sr11Bi10", "space_group": "I4/mmm", "share_of_atoms": 0.25, "formation_energy_eV_per_atom": -1.06, "structure_is_from": "the Materials Project"}, {"formula": "Sr2Pd3Bi4", "space_group": "I4/mmm", "share_of_atoms": 0.054, "formation_energy_eV_per_atom": -0.66, "structure_is_by_analogy": true}], "energy_above_that_mixture_meV_per_atom": 7}, "notes_on_the_results": {"notes": ["The relaxed crystal is itself among the listed phases, one from Alexandria.", "No moments survive from a start with parallel spins."], "on_the_method": {"known_error": "On compounds with a large volume per atom in our tests, it missed measured formation enthalpies by 0.06 eV per atom and volumes by 1.7% on average. Its competing phases and elements may have used any of our builds. Put on one zero, their energies agreed within 0.13 meV per atom in nine of ten, but about one magnetic run in fifty ended in another state."}}, "run_times": {"relaxation_and_ground_state": ["The learned potential PET-MAD, first guess at the structure, which DFT may not use (16 atoms): 11 s on 4 vCPUs (Intel Xeon).", "Our DFT code, r²SCAN+rVV10 single point (16 atoms, 24 k-points, spin-polarised): 31 s on 4 vCPUs (AMD EPYC).", "Our DFT code, r²SCAN+rVV10 single point, 3 runs (16 atoms): from 9 s (96 k-points, light settings) to 17 s (240 k-points) on 16 vCPUs (AMD EPYC), summing to 39 s.", "Our DFT code, r²SCAN+rVV10 relaxation (16 atoms, 96 k-points, 7 steps): 29 s on 16 vCPUs (AMD EPYC).", "Our DFT code, r²SCAN+rVV10 single point with band energies (16 atoms, 120 k-points, bands at 112 k-points): 31 s on 16 vCPUs (AMD EPYC).", "Our DFT code, r²SCAN+rVV10 single point with density of states (16 atoms, 54 k-points, 432-point k-mesh for the density of states): 19 s on 16 vCPUs (AMD EPYC).", "Our DFT code, r²SCAN+rVV10+SOC single point with density of states (16 atoms, 54 k-points, 432-point k-mesh for the density of states): 67 s on 16 vCPUs (AMD EPYC).", "Together these used 52 vCPU-minutes."]}}